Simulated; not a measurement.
{"formula": "WMo3Te2Se2S4", "space_group": "P3m1", "property": "band gap", "method": {"name": "HSE06, without phonons or spin–orbit coupling, but for the values that name the coupling", "program": "dft", "known_error": "In our tests HSE06 closed several narrow gaps, of up to 0.3 eV, and an optical one of 0.75 eV. A zero can also be false where the real crystal has a lower symmetry."}, "notes": ["The calculation keeps the crystal's symmetry, so it could miss a gap that needs orbitals or charges to order, or atoms to pair."], "caution": "The crystal's structure or ground state is in some doubt; see the notes after the results.", "values": {"band_gap_eV": 0.0, "band_gap_with_spin_orbit_eV": 0.0}, "structure": {"cell": {"a": 3.286, "c": 26.172}, "sites": [["W", "1a", 0, 0, 0], ["Mo", "1a", 0, 0, 0.4852], ["Mo", "1b", "1/3", "2/3", 0.243], ["Mo", "1b", "1/3", "2/3", 0.7419], ["Te", "1a", 0, 0, 0.6694], ["Te", "1a", 0, 0, 0.8145], ["Se", "1a", 0, 0, 0.1795], ["Se", "1a", 0, 0, 0.3066], ["S", "1b", "1/3", "2/3", 0.0583], ["S", "1b", "1/3", "2/3", 0.4271], ["S", "1b", "1/3", "2/3", 0.5433], ["S", "1b", "1/3", "2/3", 0.9417]], "relaxed_in": "r²SCAN+rVV10", "starting_structure": "a calculated one from the Alexandria database"}, "ground_state": {"method": "r²SCAN+rVV10", "program": "dft", "energy_above_hull_meV_per_atom": 58, "band_gap_eV": 0.0, "band_gap_with_spin_orbit_eV": 0.0, "magnetic_order": "none"}, "notes_on_the_results": {"notes": ["The valence and conduction bands overlap, by at least 0.09 eV.", "When HSE06 is made self-consistent with spin–orbit coupling, any gap is still under 0.05 eV.", "The remaining notes are on the crystal's structure and ground state.", "The ground state's bands, in r²SCAN+rVV10, touch or overlap only slightly, and that functional can close a real gap."]}, "run_times": {"this_property": ["HSE06 single point with band energies (12 atoms, 64 k-points, bands at 5 k-points): 63 s on 16 vCPUs (AMD EPYC).", "HSE06 single point (12 atoms, 64 k-points): 61 s on 16 vCPUs (AMD EPYC).", "HSE06+SOC single point with band energies (12 atoms, 64 k-points, bands at 2 k-points): 4.6 min on 32 vCPUs (AMD EPYC).", "Together these used 3.0 vCPU-hours."]}}